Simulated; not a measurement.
{"formula": "Cu2Ti3O8", "space_group": "C2/m", "property": "altermagnetism and spin splitting", "method": {"name": "r²SCAN", "program": "dft", "known_error": "Its classing of a given order agreed with a second analysis for all 137 antiferromagnets in our tests, so it is as sure as the calculated order and structure."}, "notes": ["The remaining notes are on the crystal's structure and ground state.", "r²SCAN can choose the wrong magnetic order, or give one to a crystal that really has none."], "caution": "The crystal's structure or ground state is in some doubt; see the notes after the results.", "structure": {"cell": {"a": 9.652, "b": 5.802, "c": 5.111, "beta": 99.85}, "sites": [["Cu", "4i", 0.2796, 0, 0.9474], ["Ti", "2a", 0, 0, 0], ["Ti", "4h", 0, 0.263, 0.5], ["O", "4i", 0.099, 0, 0.3549], ["O", "4i", 0.3956, 0, 0.62], ["O", "8j", 0.1223, 0.2313, 0.8633]], "relaxed_in": "r²SCAN", "starting_structure": "a calculated one from the Open Quantum Materials Database"}, "values": {"is_altermagnet": false, "largest_spin_moment_within_a_sphere_μB": 0.66}, "ground_state": {"method": "r²SCAN", "program": "dft", "energy_above_hull_meV_per_atom": 92, "magnetic_order": "antiferromagnetic"}, "notes_on_the_results": {"notes": ["In the calculated order, spins are opposed in all of the Cu–Cu pairs at 3.02 Å and in all at 4.20 Å. The real crystal's pattern can be another.", "It isn't an altermagnet, since an inversion takes one spin's atoms to the other's, which makes the two spins' bands the same at every k-point. None of the orders that were searched is one.", "The remaining notes are on the crystal's structure and ground state.", "Without a U, the gap in r²SCAN of a compound with moments on an open d shell can be several times too narrow."]}}